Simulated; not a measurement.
{"formula": "Sc4RhGa12", "space_group": "Im-3m", "property": "plasma frequency and Fermi velocity", "method": {"name": "r²SCAN", "program": "The DFT code and BoltzTraP2 26.3.1", "known_error": "In our tests on 28 metals, its plasma frequencies missed the measured ones by 13% in the median and were mostly too high, most of all in the magnets Fe and FeSn, at 1.7 and 2.6 times the measured."}, "notes": ["BoltzTraP2 interpolated the bands from 195 irreducible k-points. The sums over the Fermi surface are at 300 K, without spin–orbit coupling. The plasma frequency is Drude's, unscreened. All electrons are taken to have one mean free path λ, which isn't calculated. Correlations that make electrons heavier are left out."], "structure": {"cell": {"a": 8.313}, "sites": [["Sc", "8c", 0.25, 0.25, 0.25], ["Rh", "2a", 0, 0, 0], ["Ga", "12d", 0.25, 0, 0.5], ["Ga", "12e", 0.2924, 0, 0]], "relaxed_in": "r²SCAN", "starting_structure": "a calculated one from the Alexandria database"}, "values": {"plasma_frequency_eV": 3.94, "rms_fermi_velocity_1e5_m_per_s": 6.39, "resistivity_times_mean_free_path_1e-16_ohm_m2": 21.5}, "ground_state": {"method": "r²SCAN", "program": "dft", "energy_above_hull_meV_per_atom": 7, "magnetic_order": "none"}, "notes_on_the_results": {"notes": ["On their own k-mesh, these sums have 0.25 states per eV and atom at the Fermi level."]}, "run_times": {"this_property": ["r²SCAN single point with band energies (17 atoms, 6×6×6 k-mesh, bands at 20 k-points): 18 s on 4 vCPUs (AMD EPYC).", "r²SCAN single point with band energies, 6 runs (17 atoms, 6×6×6 k-mesh): from 8 s (bands at 35 k-points) to 44 s (bands at 320 k-points) on 16 vCPUs (AMD EPYC), summing to 2.8 min.", "BoltzTraP2, band interpolation and Boltzmann transport, 4 runs (17 atoms): from 6 s (6 bands, 20 irreducible k-points) to 8 s (6 bands, 195 irreducible k-points) on 4 vCPUs (AMD EPYC), summing to 28 s.", "Together these used 48 vCPU-minutes."]}}